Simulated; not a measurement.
{"material": "amorphous Si₇₉Ca₂₁ oxynitride with 36% N", "nominal_atomic_percent": {"Ca": 8.34, "N": 21.7, "O": 38.57, "Si": 31.39}, "how_its_cells_were_made": "The learned potential PET-MAD-S 1.6 cooled 6 melts of about 102 atoms (starting temperature 3900 to 4200 K) at 85 to 92 K/ps, with its pressure corrected to DFT's, to 45% of their starting temperature, and then to 300 K in a few ps. VASP, in r²SCAN+rVV10 without spin, then relaxed each glass's atoms and volume at 0 K. Springs kept the hot anions from pairing. So fast a quench leaves more disorder than a real glass has, and the composition may really crystallise or unmix.", "cell": "Number 1 of 6. One cell's values scatter about the glass's.", "atoms_in_the_cell": {"Ca": 8, "N": 22, "O": 39, "Si": 32}, "structure": {"method": "A learned potential's quench, last relaxed in r²SCAN+rVV10 by our DFT code.", "cubic_cell_side_angstrom": 10.988, "positions_angstrom": {"Ca": [[3.19, 7.68, 2.44], [7.65, 7.2, 3.29], [7.59, 2.68, 3.78], [4.1, 10.09, 10.64], [0.55, 2.86, 10.8], [6.52, 0.26, 8.18], [1.6, 4.27, 5.11], [8.99, 9.84, 5.31]], "N": [[9.21, 2.54, 0.11], [10.87, 4.66, 9.38], [2.04, 0.64, 7.25], [1.3, 8.78, 6.51], [8.8, 10.67, 10.17], [10.87, 7.19, 10.84], [8.78, 4.13, 2.49], [1.25, 7.77, 3.82], [8.36, 8.1, 0.29], [6.39, 3.38, 5.83], [1.77, 9.38, 0.04], [3.34, 5.23, 9.23], [9.47, 7.33, 4.98], [9.84, 6.88, 2.38], [3.94, 2.86, 7.51], [6.57, 6.37, 1.4], [1.65, 7.42, 8.82], [2.27, 10.28, 4.76], [10.22, 6.9, 7.62], [8.71, 5.32, 0.02], [6.59, 3.49, 0.89], [5.46, 7.94, 7.37]], "O": [[4.35, 5.2, 0.79], [3.9, 3.53, 4.95], [4.69, 1.05, 6.17], [10.9, 10.99, 5.84], [5.59, 4.54, 3.13], [6.17, 0.64, 2.96], [6.72, 10.05, 0.94], [4.74, 3.2, 10.03], [2.5, 6.84, 0.34], [1.31, 5.13, 7.24], [5.3, 5.88, 5.42], [6.92, 6.68, 9.53], [4.58, 7.52, 10.07], [9.86, 4.78, 6.52], [3.54, 1.23, 3.25], [3.75, 8.09, 5.04], [10.48, 9.35, 1.55], [0.3, 2.5, 6.5], [7.72, 9.51, 3.44], [3.25, 6.36, 6.78], [5.64, 4.84, 7.96], [7.63, 5.96, 6.46], [1.48, 10.94, 2.26], [10.49, 1.0, 8.48], [0.03, 5.29, 3.79], [10.73, 9.42, 8.56], [3.2, 5.66, 3.68], [8.53, 10.43, 7.45], [1.65, 2.49, 9.0], [6.48, 9.23, 9.54], [9.3, 1.59, 4.7], [4.31, 0.23, 8.7], [4.72, 1.34, 0.88], [10.94, 0.61, 0.4], [8.59, 0.54, 1.84], [4.2, 9.95, 2.0], [0.08, 4.8, 1.07], [1.09, 1.72, 4.21], [6.63, 1.36, 10.03]], "Si": [[4.49, 7.25, 6.26], [10.75, 7.01, 3.87], [10.1, 5.11, 2.39], [6.41, 4.9, 6.53], [4.86, 2.7, 6.05], [1.42, 7.82, 10.49], [7.34, 10.61, 2.34], [3.65, 1.13, 7.57], [2.12, 0.52, 3.61], [9.24, 6.33, 6.31], [1.44, 10.46, 6.23], [7.65, 9.52, 10.69], [7.57, 6.58, 0.05], [4.46, 4.9, 4.22], [5.85, 7.76, 8.96], [4.4, 3.98, 8.69], [9.9, 7.93, 1.03], [10.37, 5.53, 10.66], [0.85, 1.72, 7.91], [0.4, 8.13, 7.84], [2.38, 6.05, 8.1], [2.11, 8.56, 4.99], [5.75, 2.3, 10.93], [4.64, 0.48, 2.29], [10.75, 5.23, 7.86], [3.78, 6.15, 10.59], [9.28, 0.93, 0.36], [0.73, 10.27, 0.99], [9.62, 10.61, 8.63], [8.35, 3.76, 0.83], [10.77, 1.55, 5.25], [5.8, 4.91, 1.51]]}}, "density": {"method": "The volume that VASP's r²SCAN+rVV10 gave after the learned potential's quench.", "known_error": "It was 4% from the measured density (root mean square) in 45 oxide glasses and dense films.", "g_per_cm3": 2.69}, "thermal_conductivity": {"method": "Calculated by the harmonic theory of Allen and Feldman, in r²SCAN+rVV10 without spin, by our plane-wave PAW DFT code. That relaxed the cell's atoms again at its volume, to 0.003 eV/Å, and found its force constants by perturbation theory, at 500 eV and Γ. They were interpolated to 4×4×4 wavevectors, with the long-ranged forces of the Born charges. A mode's diffusivity sums its couplings to the others by the heat flux, and we gave that sum's delta function a Gaussian's standard deviation of 1.5 meV, which is four spacings of the lower half of the modes. The modes have Bose–Einstein statistics, and the structure is frozen at every temperature. Anharmonicity, the long free paths of sound waves, any electrons' heat and a film's interfaces are left out.", "known_error": "It usually reads low, and it failed its check on films. For about 55 bulk oxide glasses at room temperature, it gave a median 0.8 of the measured value, and 0.65 to 1.1 for eight in ten. About a quarter of those were measured as diffusivities, which we multiplied by our own heat capacities. For 19 oxide and nitride films the median was 0.8 too, but that range was 0.5 to 1.6, and it predicted the changes between one laboratory's films no better than assuming none. In–Zn and In–Ga–Zn oxides read 0.45 to 0.75, and no oxide of Hf or Zr could be checked. Other temperatures are nearly unchecked, and the cold values can be much lower still, as Si₃N₄'s was at 100 K.", "at_300_k_w_per_m_k": 0.918, "along_x_y_and_z_at_300_k_w_per_m_k": [1.01, 0.808, 0.935], "by_temperature_w_per_m_k": {"100 K": 0.424, "150 K": 0.612, "200 K": 0.747, "250 K": 0.845, "300 K": 0.918, "400 K": 1.02, "500 K": 1.08, "600 K": 1.12}}, "dielectric_response": {"method": "Perturbation theory in r²SCAN+rVV10 by our DFT code, on a shifted 2×2×2 mesh, with the ions' part from the harmonic modes at Γ. One soft mode can dominate that part in a cell.", "known_error": "These weren't themselves checked against measurements. In 356 oxide cells both constants were a median 2% above those of a method in VASP, whose static constant erred by about 25% against measured oxides. That one was 1.6 to 1.8 times too high for five of nine films with much La or Zr, and only 0.4 to 0.6 of the four highest measured constants, those of Nb₂O₅, SrTa₂O₆, LaLuO₃ and a bismuth borate.", "electronic_dielectric_constant": 2.91, "static_dielectric_constant": 7.26, "mean_born_charges_e": {"Ca": 2.43, "N": -2.16, "O": -1.83, "Si": 3.11}}, "run_times": ["r²SCAN+rVV10 relaxation, perturbation theory with a field and Allen–Feldman sums in our DFT code (101 atoms): 438 s on 16 vCPUs (AMD EPYC)."]}